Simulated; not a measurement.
{"material": "amorphous Hf₀.₇Sm₀.₃O₁.₈₅ on 4H-SiC", "family": "amorphous insulators on GaN and silicon carbide", "design": {"channel": "4H-SiC", "host": "Hf", "guest": "Sm", "share": 0.3, "nitrogen": 0}, "what": "one periodic stack of amorphous Hf₀.₇Sm₀.₃O₁.₈₅ and 4H-SiC(0001), with two interfaces", "formula": "Hf23Sm10C120H24O73Si120", "method": "Quenched from the melt with the learned potential PET-MAD, and partly relaxed in r²SCAN (our DFT code) with the channel's inner planes held. The barriers use this stack's line-up, HSE06 edges for the channel, and dielectric-dependent PBE0 edges for the vibrating glass. The channel is two mirrored halves, whose backs are capped with hydrogen and face each other across a gap.", "check_against_measurements": {"summary": "Barriers for holes were compared with 18 photoemission values from three groups, mostly of simple oxides on GaN. A change of insulator within one group's values was 0.63 eV off, against 1.03 eV for predicting no change, but among the metal oxides alone it was hardly better than predicting no change. Barriers for electrons failed the same check (1.6 eV off, no better than no change), and oxynitrides, the interface's own dipole and the other properties are unchecked.", "properties": {"barrier for holes": {"bar": "missed, with an error in a change of 0.63 eV, where 0.5 was allowed and predicting no change gives 1.03", "least_change_taken_as_resolved": "0.65 eV"}}, "failed": {"barrier for electrons": "an error in a change of 1.63 eV, against a bar of 0.50 and 1.60 for predicting no change"}}, "known_limit": "Against 12 measured cases on GaN and SiC, ten of this method's conduction edges were within about 0.8 eV, as often high as low. MgO's was about 3 eV too low, and that of an oxide of Al and Ti 1.5 eV too high. So a change in the barrier for electrons between insulators was no better than predicting none. Where our DFT code holds a lanthanide's 4f shell in the core, it uses pslibrary's PAW files with an added f projector. That projector was set by agreement with VASP, so a repeat in VASP isn't wholly independent.", "caveats": ["The learned potential treated Sm as Y. DFT has Sm with its 4f shell in the core, so the edges leave out any 4f levels.", "By our own rule, a cell is partly crystallised if its cations' strongest Bragg peak is over half a perfect crystal's. Glassy ones have 0.15 to 0.4 of it, and some lie between.", "The hybrid's gaps of these glasses can miss those of real films by about 2 eV either way. Silica's is 9.9 eV against a measured 8.9 (Afanas'ev and Stesmans, 2000), and MgO's barriers on GaN are 2.3 eV for holes and 0.1 for electrons, against a measured 1.2 and 2.8 (Supardan and colleagues, 2019)."], "against_photoemission": "This very pair wasn't compared. In the check's HfO₂ on 4H-SiC, the insulator's conduction edge over the channel's valence edge is 0.23 eV above one group's measured value, and the barrier for holes is 0.57 eV above one group's measured value. This design may miss by another amount.", "quench_ps": 13.8, "partly_crystallised": false, "strongest_bragg_peak_of_the_cations": 0.288, "barriers_ev": {"electrons": 1.02, "holes": 1.879}, "r2scan_gap_at_one_k_point_ev": 2.138, "largest_force_left_ev_angstrom": 0.05, "structure_from_learned_potential": {"lattice_angstrom": [[9.228, 5.328, 0.0], [-9.228, 5.328, 0.0], [0.0, 0.0, 44.014]], "sites_fractional": [["Si", 0.9971, 0.502, 0.6223], ["Si", 0.1627, 0.8318, 0.6212], ["Si", 0.9996, 0.0061, 0.6222], ["Si", 0.1676, 0.3365, 0.6235], ["Si", 0.3306, 0.6678, 0.6215], ["Si", 0.33, 0.1706, 0.6224], ["Si", 0.4961, 0.5003, 0.6242], ["Si", 0.6646, 0.835, 0.6233], ["Si", 0.4959, 0.0031, 0.6229], ["Si", 0.6641, 0.3394, 0.6225], ["Si", 0.8336, 0.6703, 0.6232], ["Si", 0.8308, 0.1694, 0.6224], ["C", 0.1643, 0.6668, 0.6075], ["C", 0.3302, 0.0024, 0.6088], ["C", 0.1649, 0.17, 0.6081], ["C", 0.3321, 0.5014, 0.6086], ["C", 0.4997, 0.8372, 0.6088], ["C", 0.4964, 0.3356, 0.6083], ["C", 0.6641, 0.6676, 0.6098], ["C", 0.8305, 0.0013, 0.6087], ["C", 0.6638, 0.1693, 0.6089], ["C", 0.8322, 0.5039, 0.6082], ["C", 0.9984, 0.8375, 0.6083], ["C", 0.9997, 0.3352, 0.609], ["Si", 0.166, 0.6663, 0.565], ["Si", 0.333, 0.0007, 0.5655], ["Si", 0.1664, 0.1673, 0.5653], ["Si", 0.333, 0.4998, 0.5656], ["Si", 0.5004, 0.8343, 0.5656], ["Si", 0.4993, 0.3339, 0.5655], ["Si", 0.6659, 0.6665, 0.566], ["Si", 0.8326, 0.9999, 0.5655], ["Si", 0.6661, 0.167, 0.5657], ["Si", 0.8331, 0.5008, 0.5655], ["Si", 0.9995, 0.834, 0.5654], ["Si", 0.0002, 0.3337, 0.5657], ["C", 0.1667, 0.5, 0.5512], ["C", 0.3333, 0.8333, 0.5512], ["C", 0.1667, 1.0, 0.5512], ["C", 0.3333, 0.3333, 0.5512], ["C", 0.5, 0.6667, 0.5512], ["C", 0.5, 0.1667, 0.5512], ["C", 0.6667, 0.5, 0.5512], ["C", 0.8333, 0.8333, 0.5512], ["C", 0.6667, 1.0, 0.5512], ["C", 0.8333, 0.3333, 0.5512], ["C", 0.0, 0.6667, 0.5512], ["C", 0.0, 0.1667, 0.5512], ["Si", 0.1667, 0.5, 0.5082], ["Si", 0.3333, 0.8333, 0.5082], ["Si", 0.1667, 1.0, 0.5082], ["Si", 0.3333, 0.3333, 0.5082], ["Si", 0.5, 0.6667, 0.5082], ["Si", 0.5, 0.1667, 0.5082], ["Si", 0.6667, 0.5, 0.5082], ["Si", 0.8333, 0.8333, 0.5082], ["Si", 0.6667, 1.0, 0.5082], ["Si", 0.8333, 0.3333, 0.5082], ["Si", 0.0, 0.6667, 0.5082], ["Si", 0.0, 0.1667, 0.5082], ["C", 0.1667, 0.6667, 0.4939], ["C", 0.3333, 0.0, 0.4939], ["C", 0.1667, 0.1667, 0.4939], ["C", 0.3333, 0.5, 0.4939], ["C", 0.5, 0.8333, 0.4939], ["C", 0.5, 0.3333, 0.4939], ["C", 0.6667, 0.6667, 0.4939], ["C", 0.8333, 0.0, 0.4939], ["C", 0.6667, 0.1667, 0.4939], ["C", 0.8333, 0.5, 0.4939], ["C", 0.0, 0.8333, 0.4939], ["C", 0.0, 0.3333, 0.4939], ["Si", 0.1667, 0.6667, 0.451], ["Si", 0.3333, 0.0, 0.451], ["Si", 0.1667, 0.1667, 0.451], ["Si", 0.3333, 0.5, 0.451], ["Si", 0.5, 0.8333, 0.451], ["Si", 0.5, 0.3333, 0.451], ["Si", 0.6667, 0.6667, 0.451], ["Si", 0.8333, 0.0, 0.451], ["Si", 0.6667, 0.1667, 0.451], ["Si", 0.8333, 0.5, 0.451], ["Si", 0.0, 0.8333, 0.451], ["Si", 0.0, 0.3333, 0.451], ["C", 1.0, 0.5, 0.4368], ["C", 0.1667, 0.8333, 0.4368], ["C", 0.0, 0.0, 0.4368], ["C", 0.1667, 0.3333, 0.4368], ["C", 0.3333, 0.6667, 0.4368], ["C", 0.3333, 0.1667, 0.4368], ["C", 0.5, 0.5, 0.4368], ["C", 0.6667, 0.8333, 0.4368], ["C", 0.5, 1.0, 0.4368], ["C", 0.6667, 0.3333, 0.4368], ["C", 0.8333, 0.6667, 0.4368], ["C", 0.8333, 0.1667, 0.4368], ["Si", 1.0, 0.5, 0.3938], ["Si", 0.1667, 0.8333, 0.3938], ["Si", 0.0, 0.0, 0.3938], ["Si", 0.1667, 0.3333, 0.3938], ["Si", 0.3333, 0.6667, 0.3938], ["Si", 0.3333, 0.1667, 0.3938], ["Si", 0.5, 0.5, 0.3938], ["Si", 0.6667, 0.8333, 0.3938], ["Si", 0.5, 1.0, 0.3938], ["Si", 0.6667, 0.3333, 0.3938], ["Si", 0.8333, 0.6667, 0.3938], ["Si", 0.8333, 0.1667, 0.3938], ["C", 0.1667, 0.6667, 0.3795], ["C", 0.3333, 0.0, 0.3795], ["C", 0.1667, 0.1667, 0.3795], ["C", 0.3333, 0.5, 0.3795], ["C", 0.5, 0.8333, 0.3795], ["C", 0.5, 0.3333, 0.3795], ["C", 0.6667, 0.6667, 0.3795], ["C", 0.8333, 0.0, 0.3795], ["C", 0.6667, 0.1667, 0.3795], ["C", 0.8333, 0.5, 0.3795], ["C", 0.0, 0.8333, 0.3795], ["C", 0.0, 0.3333, 0.3795], ["H", 0.1667, 0.6667, 0.3552], ["H", 0.3333, 0.0, 0.3552], ["H", 0.1667, 0.1667, 0.3552], ["H", 0.3333, 0.5, 0.3552], ["H", 0.5, 0.8333, 0.3552], ["H", 0.5, 0.3333, 0.3552], ["H", 0.6667, 0.6667, 0.3552], ["H", 0.8333, 0.0, 0.3552], ["H", 0.6667, 0.1667, 0.3552], ["H", 0.8333, 0.5, 0.3552], ["H", 0.0, 0.8333, 0.3552], ["H", 0.0, 0.3333, 0.3552], ["Si", 0.9987, 0.5002, 0.0086], ["Si", 0.1716, 0.8361, 0.0019], ["Si", 0.0042, 0.9955, 0.9963], ["Si", 0.169, 0.3354, 0.9971], ["Si", 0.3333, 0.6652, 0.9997], ["Si", 0.3302, 0.1676, 0.0006], ["Si", 0.5001, 0.4977, 0.9973], ["Si", 0.6658, 0.8329, 0.9984], ["Si", 0.4993, 0.0049, 0.0008], ["Si", 0.6623, 0.3344, 0.0016], ["Si", 0.84, 0.6702, 0.9995], ["Si", 0.8245, 0.1674, 0.996], ["C", 0.1679, 0.6657, 0.0152], ["C", 0.3342, 0.0031, 0.0154], ["C", 0.1624, 0.1675, 0.0133], ["C", 0.3337, 0.4998, 0.0131], ["C", 0.4987, 0.834, 0.0134], ["C", 0.4972, 0.3344, 0.015], ["C", 0.6684, 0.6664, 0.0126], ["C", 0.8347, 0.0025, 0.0106], ["C", 0.6664, 0.1688, 0.015], ["C", 0.8326, 0.5013, 0.015], ["C", 0.0025, 0.8335, 0.0149], ["C", 0.9983, 0.3315, 0.0116], ["Si", 0.1676, 0.667, 0.0584], ["Si", 0.3337, 0.0013, 0.0577], ["Si", 0.1655, 0.1668, 0.0564], ["Si", 0.334, 0.4995, 0.0565], ["Si", 0.5002, 0.8333, 0.0568], ["Si", 0.4989, 0.3335, 0.0573], ["Si", 0.6668, 0.6667, 0.0563], ["Si", 0.8337, 0.0006, 0.0554], ["Si", 0.6664, 0.1663, 0.0573], ["Si", 0.8327, 0.5007, 0.0583], ["Si", 0.0002, 0.8343, 0.0572], ["Si", 0.9996, 0.3314, 0.0571], ["C", 0.1667, 0.5, 0.0714], ["C", 0.3333, 0.8333, 0.0714], ["C", 0.1667, 1.0, 0.0714], ["C", 0.3333, 0.3333, 0.0714], ["C", 0.5, 0.6667, 0.0714], ["C", 0.5, 0.1667, 0.0714], ["C", 0.6667, 0.5, 0.0714], ["C", 0.8333, 0.8333, 0.0714], ["C", 0.6667, 1.0, 0.0714], ["C", 0.8333, 0.3333, 0.0714], ["C", 0.0, 0.6667, 0.0714], ["C", 0.0, 0.1667, 0.0714], ["Si", 0.1667, 0.5, 0.1144], ["Si", 0.3333, 0.8333, 0.1144], ["Si", 0.1667, 1.0, 0.1144], ["Si", 0.3333, 0.3333, 0.1144], ["Si", 0.5, 0.6667, 0.1144], ["Si", 0.5, 0.1667, 0.1144], ["Si", 0.6667, 0.5, 0.1144], ["Si", 0.8333, 0.8333, 0.1144], ["Si", 0.6667, 1.0, 0.1144], ["Si", 0.8333, 0.3333, 0.1144], ["Si", 0.0, 0.6667, 0.1144], ["Si", 0.0, 0.1667, 0.1144], ["C", 0.1667, 0.6667, 0.1287], ["C", 0.3333, 0.0, 0.1287], ["C", 0.1667, 0.1667, 0.1287], ["C", 0.3333, 0.5, 0.1287], ["C", 0.5, 0.8333, 0.1287], ["C", 0.5, 0.3333, 0.1287], ["C", 0.6667, 0.6667, 0.1287], ["C", 0.8333, 0.0, 0.1287], ["C", 0.6667, 0.1667, 0.1287], ["C", 0.8333, 0.5, 0.1287], ["C", 0.0, 0.8333, 0.1287], ["C", 0.0, 0.3333, 0.1287], ["Si", 0.1667, 0.6667, 0.1716], ["Si", 0.3333, 0.0, 0.1716], ["Si", 0.1667, 0.1667, 0.1716], ["Si", 0.3333, 0.5, 0.1716], ["Si", 0.5, 0.8333, 0.1716], ["Si", 0.5, 0.3333, 0.1716], ["Si", 0.6667, 0.6667, 0.1716], ["Si", 0.8333, 0.0, 0.1716], ["Si", 0.6667, 0.1667, 0.1716], ["Si", 0.8333, 0.5, 0.1716], ["Si", 0.0, 0.8333, 0.1716], ["Si", 0.0, 0.3333, 0.1716], ["C", 1.0, 0.5, 0.1858], ["C", 0.1667, 0.8333, 0.1858], ["C", 0.0, 0.0, 0.1858], ["C", 0.1667, 0.3333, 0.1858], ["C", 0.3333, 0.6667, 0.1858], ["C", 0.3333, 0.1667, 0.1858], ["C", 0.5, 0.5, 0.1858], ["C", 0.6667, 0.8333, 0.1858], ["C", 0.5, 1.0, 0.1858], ["C", 0.6667, 0.3333, 0.1858], ["C", 0.8333, 0.6667, 0.1858], ["C", 0.8333, 0.1667, 0.1858], ["Si", 1.0, 0.5, 0.2288], ["Si", 0.1667, 0.8333, 0.2288], ["Si", 0.0, 0.0, 0.2288], ["Si", 0.1667, 0.3333, 0.2288], ["Si", 0.3333, 0.6667, 0.2288], ["Si", 0.3333, 0.1667, 0.2288], ["Si", 0.5, 0.5, 0.2288], ["Si", 0.6667, 0.8333, 0.2288], ["Si", 0.5, 1.0, 0.2288], ["Si", 0.6667, 0.3333, 0.2288], ["Si", 0.8333, 0.6667, 0.2288], ["Si", 0.8333, 0.1667, 0.2288], ["C", 0.1667, 0.6667, 0.2432], ["C", 0.3333, 0.0, 0.2432], ["C", 0.1667, 0.1667, 0.2432], ["C", 0.3333, 0.5, 0.2432], ["C", 0.5, 0.8333, 0.2432], ["C", 0.5, 0.3333, 0.2432], ["C", 0.6667, 0.6667, 0.2432], ["C", 0.8333, 0.0, 0.2432], ["C", 0.6667, 0.1667, 0.2432], ["C", 0.8333, 0.5, 0.2432], ["C", 0.0, 0.8333, 0.2432], ["C", 0.0, 0.3333, 0.2432], ["H", 0.1667, 0.6667, 0.2675], ["H", 0.3333, 0.0, 0.2675], ["H", 0.1667, 0.1667, 0.2675], ["H", 0.3333, 0.5, 0.2675], ["H", 0.5, 0.8333, 0.2675], ["H", 0.5, 0.3333, 0.2675], ["H", 0.6667, 0.6667, 0.2675], ["H", 0.8333, 0.0, 0.2675], ["H", 0.6667, 0.1667, 0.2675], ["H", 0.8333, 0.5, 0.2675], ["H", 0.0, 0.8333, 0.2675], ["H", 0.0, 0.3333, 0.2675], ["O", 0.3355, 0.8304, 0.7685], ["Hf", 0.0522, 0.814, 0.9342], ["O", 0.5071, 0.1862, 0.8496], ["Hf", 0.5815, 0.3685, 0.8784], ["O", 0.7438, 0.6465, 0.7806], ["O", 0.4988, 0.4916, 0.9603], ["O", 0.8833, 0.0186, 0.7146], ["Hf", 0.5184, 0.2885, 0.7562], ["O", 0.7573, 0.4498, 0.8495], ["O", 0.491, 0.4439, 0.736], ["Sm", 0.2696, 0.9883, 0.6927], ["O", 0.5886, 0.0672, 0.7839], ["O", 0.4282, 0.396, 0.8533], ["O", 0.6531, 0.8228, 0.9612], ["O", 0.9008, 0.806, 0.9052], ["O", 0.908, 0.2093, 0.7723], ["O", 0.75, 0.3558, 0.9029], ["Hf", 0.4409, 0.5927, 0.8722], ["O", 0.4814, 0.4863, 0.6615], ["Hf", 0.4802, 0.8199, 0.687], ["Hf", 0.0587, 0.6492, 0.6928], ["Hf", 0.5029, 0.8519, 0.8028], ["O", 0.8457, 0.6893, 0.6602], ["O", 0.1756, 0.1906, 0.893], ["O", 0.6604, 0.3464, 0.6588], ["Sm", 0.7188, 0.2427, 0.821], ["O", 0.6186, 0.7995, 0.895], ["Sm", 0.136, 0.5702, 0.8196], ["Hf", 0.8492, 0.6185, 0.8197], ["O", 0.0417, 0.9565, 0.7677], ["Hf", 0.9977, 0.2007, 0.6908], ["Hf", 0.0929, 0.2819, 0.8623], ["O", 0.8333, 0.1729, 0.6598], ["O", 0.5938, 0.9971, 0.7139], ["O", 0.0467, 0.6121, 0.9181], ["Hf", 0.7299, 0.887, 0.8566], ["Hf", 0.7225, 0.067, 0.751], ["O", 0.3376, 0.4742, 0.9107], ["O", 0.6089, 0.559, 0.8901], ["O", 0.8008, 0.1812, 0.9595], ["O", 0.8627, 0.4435, 0.7935], ["O", 0.6651, 0.8355, 0.6622], ["O", 0.6479, 0.0001, 0.8358], ["O", 0.4164, 0.6392, 0.7799], ["O", 0.4715, 0.2556, 0.9144], ["O", 0.663, 0.3463, 0.9654], ["Hf", 0.3675, 0.3388, 0.693], ["O", 0.9951, 0.5085, 0.6593], ["O", 0.1568, 0.8208, 0.6582], ["O", 0.282, 0.7942, 0.7076], ["O", 0.8581, 0.6693, 0.9625], ["O", 0.0335, 0.8411, 0.7087], ["Hf", 0.584, 0.6543, 0.7558], ["O", 0.5056, 0.0185, 0.9638], ["O", 0.0229, 0.7167, 0.789], ["O", 0.9155, 0.5794, 0.7298], ["O", 0.3188, 0.158, 0.7764], ["Sm", 0.051, 0.9532, 0.8705], ["O", 0.319, 0.1695, 0.9643], ["O", 0.1802, 0.2557, 0.7184], ["Hf", 0.3083, 0.2857, 0.9304], ["O", 0.2363, 0.0218, 0.8368], ["Sm", 0.6732, 0.2117, 0.6913], ["O", 0.2439, 0.4971, 0.8505], ["O", 0.1309, 0.4954, 0.7733], ["O", 0.3241, 0.8153, 0.8272], ["O", 0.8819, 0.264, 0.7156], ["Sm", 0.4986, 0.8502, 0.9319], ["Sm", 0.3747, 0.9545, 0.8701], ["O", 0.6645, 0.8722, 0.7689], ["O", 0.3334, 0.7045, 0.8977], ["O", 0.5609, 0.3459, 0.7994], ["O", 0.458, 0.6779, 0.7201], ["Hf", 0.2843, 0.6531, 0.7456], ["O", 0.5454, 0.7263, 0.8353], ["O", 0.32, 0.1733, 0.6602], ["O", 0.1894, 0.8271, 0.966], ["O", 0.046, 0.3804, 0.8988], ["O", 0.4869, 0.0002, 0.661], ["O", 0.1765, 0.3498, 0.9595], ["O", 0.1967, 0.9187, 0.9004], ["Hf", 0.1974, 0.539, 0.926], ["O", 0.8472, 0.7921, 0.8398], ["O", 0.3374, 0.6756, 0.6582], ["O", 0.0191, 0.6477, 0.8493], ["Hf", 0.9368, 0.4798, 0.8813], ["O", 0.4331, 0.1985, 0.7122], ["Sm", 0.2205, 0.9217, 0.7926], ["Hf", 0.9213, 0.7549, 0.752], ["Hf", 0.8517, 0.8456, 0.6879], ["O", 0.0188, 0.9683, 0.9605], ["O", 0.5507, 0.0366, 0.904], ["Hf", 0.9333, 0.4133, 0.7519], ["O", 0.95, 0.3514, 0.845], ["O", 0.9946, 0.0189, 0.6602], ["O", 0.3228, 0.6642, 0.9622], ["O", 0.112, 0.5242, 0.7177], ["O", 0.9247, 0.0695, 0.8616], ["O", 0.1712, 0.2383, 0.8191], ["O", 0.7494, 0.7298, 0.7246], ["Hf", 0.6427, 0.2002, 0.9355], ["Hf", 0.3668, 0.2373, 0.8235], ["O", 0.6924, 0.2769, 0.7429], ["Sm", 0.6964, 0.6776, 0.9316], ["Sm", 0.1031, 0.1805, 0.7704], ["O", 0.1736, 0.328, 0.6612]]}, "structure_after_r2scan": {"lattice_angstrom": [[9.228, 5.328, 0.0], [-9.228, 5.328, 0.0], [0.0, 0.0, 44.014]], "sites_fractional": [["Si", 0.9968, 0.4986, 0.6221], ["Si", 0.1635, 0.828, 0.6212], ["Si", 0.0017, 0.0032, 0.6218], ["Si", 0.1682, 0.3342, 0.6229], ["Si", 0.3301, 0.6644, 0.6216], ["Si", 0.3314, 0.1686, 0.6222], ["Si", 0.4971, 0.4986, 0.6237], ["Si", 0.6666, 0.8323, 0.6233], ["Si", 0.4967, 0.9995, 0.6231], ["Si", 0.6639, 0.3377, 0.6226], ["Si", 0.834, 0.6671, 0.6227], ["Si", 0.8341, 0.1675, 0.6225], ["C", 0.1643, 0.6636, 0.6073], ["C", 0.3312, 0.9998, 0.609], ["C", 0.1663, 0.1678, 0.6079], ["C", 0.3328, 0.4998, 0.6083], ["C", 0.5003, 0.8341, 0.609], ["C", 0.497, 0.3337, 0.608], ["C", 0.6652, 0.6656, 0.6094], ["C", 0.832, 0.9992, 0.6087], ["C", 0.6653, 0.1672, 0.6095], ["C", 0.8322, 0.501, 0.608], ["C", 0.9998, 0.8349, 0.6082], ["C", 0.0003, 0.3332, 0.6086], ["Si", 0.1659, 0.6656, 0.565], ["Si", 0.3331, 0.0002, 0.5656], ["Si", 0.1667, 0.1669, 0.5652], ["Si", 0.3331, 0.4995, 0.5655], ["Si", 0.5006, 0.8337, 0.5657], ["Si", 0.4992, 0.3336, 0.5654], ["Si", 0.666, 0.6661, 0.5659], ["Si", 0.8328, 0.9995, 0.5656], ["Si", 0.6663, 0.1666, 0.5659], ["Si", 0.8331, 0.5003, 0.5654], ["Si", 0.9999, 0.8336, 0.5654], ["Si", 0.0003, 0.3334, 0.5656], ["C", 0.1667, 0.5, 0.5512], ["C", 0.3333, 0.8333, 0.5512], ["C", 0.1667, 1.0, 0.5512], ["C", 0.3333, 0.3333, 0.5512], ["C", 0.5, 0.6667, 0.5512], ["C", 0.5, 0.1667, 0.5512], ["C", 0.6667, 0.5, 0.5512], ["C", 0.8333, 0.8333, 0.5512], ["C", 0.6667, 1.0, 0.5512], ["C", 0.8333, 0.3333, 0.5512], ["C", 0.0, 0.6667, 0.5512], ["C", 0.0, 0.1667, 0.5512], ["Si", 0.1667, 0.5, 0.5082], ["Si", 0.3333, 0.8333, 0.5082], ["Si", 0.1667, 1.0, 0.5082], ["Si", 0.3333, 0.3333, 0.5082], ["Si", 0.5, 0.6667, 0.5082], ["Si", 0.5, 0.1667, 0.5082], ["Si", 0.6667, 0.5, 0.5082], ["Si", 0.8333, 0.8333, 0.5082], ["Si", 0.6667, 1.0, 0.5082], ["Si", 0.8333, 0.3333, 0.5082], ["Si", 0.0, 0.6667, 0.5082], ["Si", 0.0, 0.1667, 0.5082], ["C", 0.1667, 0.6667, 0.4939], ["C", 0.3333, 0.0, 0.4939], ["C", 0.1667, 0.1667, 0.4939], ["C", 0.3333, 0.5, 0.4939], ["C", 0.5, 0.8333, 0.4939], ["C", 0.5, 0.3333, 0.4939], ["C", 0.6667, 0.6667, 0.4939], ["C", 0.8333, 0.0, 0.4939], ["C", 0.6667, 0.1667, 0.4939], ["C", 0.8333, 0.5, 0.4939], ["C", 0.0, 0.8333, 0.4939], ["C", 0.0, 0.3333, 0.4939], ["Si", 0.1667, 0.6667, 0.451], ["Si", 0.3333, 0.0, 0.451], ["Si", 0.1667, 0.1667, 0.451], ["Si", 0.3333, 0.5, 0.451], ["Si", 0.5, 0.8333, 0.451], ["Si", 0.5, 0.3333, 0.451], ["Si", 0.6667, 0.6667, 0.451], ["Si", 0.8333, 0.0, 0.451], ["Si", 0.6667, 0.1667, 0.451], ["Si", 0.8333, 0.5, 0.451], ["Si", 0.0, 0.8333, 0.451], ["Si", 0.0, 0.3333, 0.451], ["C", 1.0, 0.5, 0.4368], ["C", 0.1667, 0.8333, 0.4368], ["C", 0.0, 0.0, 0.4368], ["C", 0.1667, 0.3333, 0.4368], ["C", 0.3333, 0.6667, 0.4368], ["C", 0.3333, 0.1667, 0.4368], ["C", 0.5, 0.5, 0.4368], ["C", 0.6667, 0.8333, 0.4368], ["C", 0.5, 1.0, 0.4368], ["C", 0.6667, 0.3333, 0.4368], ["C", 0.8333, 0.6667, 0.4368], ["C", 0.8333, 0.1667, 0.4368], ["Si", 1.0, 0.5, 0.3938], ["Si", 0.1667, 0.8333, 0.3938], ["Si", 0.0, 0.0, 0.3938], ["Si", 0.1667, 0.3333, 0.3938], ["Si", 0.3333, 0.6667, 0.3938], ["Si", 0.3333, 0.1667, 0.3938], ["Si", 0.5, 0.5, 0.3938], ["Si", 0.6667, 0.8333, 0.3938], ["Si", 0.5, 1.0, 0.3938], ["Si", 0.6667, 0.3333, 0.3938], ["Si", 0.8333, 0.6667, 0.3938], ["Si", 0.8333, 0.1667, 0.3938], ["C", 0.1667, 0.6667, 0.3795], ["C", 0.3333, 0.0, 0.3795], ["C", 0.1667, 0.1667, 0.3795], ["C", 0.3333, 0.5, 0.3795], ["C", 0.5, 0.8333, 0.3795], ["C", 0.5, 0.3333, 0.3795], ["C", 0.6667, 0.6667, 0.3795], ["C", 0.8333, 0.0, 0.3795], ["C", 0.6667, 0.1667, 0.3795], ["C", 0.8333, 0.5, 0.3795], ["C", 0.0, 0.8333, 0.3795], ["C", 0.0, 0.3333, 0.3795], ["H", 0.1667, 0.6667, 0.3552], ["H", 0.3333, 0.0, 0.3552], ["H", 0.1667, 0.1667, 0.3552], ["H", 0.3333, 0.5, 0.3552], ["H", 0.5, 0.8333, 0.3552], ["H", 0.5, 0.3333, 0.3552], ["H", 0.6667, 0.6667, 0.3552], ["H", 0.8333, 0.0, 0.3552], ["H", 0.6667, 0.1667, 0.3552], ["H", 0.8333, 0.5, 0.3552], ["H", 0.0, 0.8333, 0.3552], ["H", 0.0, 0.3333, 0.3552], ["Si", 0.9998, 0.4994, 0.0082], ["Si", 0.1729, 0.835, 0.0022], ["Si", 0.0054, 0.994, 0.9964], ["Si", 0.1703, 0.3339, 0.9973], ["Si", 0.3332, 0.6633, 0.0002], ["Si", 0.3316, 0.1658, 0.0009], ["Si", 0.4997, 0.4946, 0.9983], ["Si", 0.6682, 0.8313, 0.9988], ["Si", 0.5007, 0.0054, 0.0009], ["Si", 0.6642, 0.3337, 0.0019], ["Si", 0.8422, 0.6685, 0.0001], ["Si", 0.8268, 0.1664, 0.9966], ["C", 0.1684, 0.6645, 0.0155], ["C", 0.3353, 0.0019, 0.0157], ["C", 0.1638, 0.1661, 0.0133], ["C", 0.3345, 0.4985, 0.0136], ["C", 0.5002, 0.8335, 0.0131], ["C", 0.4984, 0.3322, 0.0153], ["C", 0.6694, 0.6645, 0.0128], ["C", 0.8363, 0.0013, 0.0109], ["C", 0.6681, 0.1682, 0.0152], ["C", 0.8338, 0.4998, 0.0154], ["C", 0.0039, 0.8327, 0.0152], ["C", 0.9999, 0.3309, 0.0118], ["Si", 0.1672, 0.6665, 0.0585], ["Si", 0.3338, 0.0012, 0.0577], ["Si", 0.1657, 0.1665, 0.0563], ["Si", 0.334, 0.4992, 0.0566], ["Si", 0.5003, 0.8333, 0.0566], ["Si", 0.499, 0.3328, 0.0573], ["Si", 0.6671, 0.6663, 0.0563], ["Si", 0.834, 0.0004, 0.0554], ["Si", 0.6665, 0.1662, 0.0573], ["Si", 0.8329, 0.5003, 0.0584], ["Si", 0.0004, 0.8341, 0.0572], ["Si", 0.9998, 0.3317, 0.0571], ["C", 0.1667, 0.5, 0.0714], ["C", 0.3333, 0.8333, 0.0714], ["C", 0.1667, 1.0, 0.0714], ["C", 0.3333, 0.3333, 0.0714], ["C", 0.5, 0.6667, 0.0714], ["C", 0.5, 0.1667, 0.0714], ["C", 0.6667, 0.5, 0.0714], ["C", 0.8333, 0.8333, 0.0714], ["C", 0.6667, 1.0, 0.0714], ["C", 0.8333, 0.3333, 0.0714], ["C", 0.0, 0.6667, 0.0714], ["C", 0.0, 0.1667, 0.0714], ["Si", 0.1667, 0.5, 0.1144], ["Si", 0.3333, 0.8333, 0.1144], ["Si", 0.1667, 1.0, 0.1144], ["Si", 0.3333, 0.3333, 0.1144], ["Si", 0.5, 0.6667, 0.1144], ["Si", 0.5, 0.1667, 0.1144], ["Si", 0.6667, 0.5, 0.1144], ["Si", 0.8333, 0.8333, 0.1144], ["Si", 0.6667, 1.0, 0.1144], ["Si", 0.8333, 0.3333, 0.1144], ["Si", 0.0, 0.6667, 0.1144], ["Si", 0.0, 0.1667, 0.1144], ["C", 0.1667, 0.6667, 0.1287], ["C", 0.3333, 0.0, 0.1287], ["C", 0.1667, 0.1667, 0.1287], ["C", 0.3333, 0.5, 0.1287], ["C", 0.5, 0.8333, 0.1287], ["C", 0.5, 0.3333, 0.1287], ["C", 0.6667, 0.6667, 0.1287], ["C", 0.8333, 0.0, 0.1287], ["C", 0.6667, 0.1667, 0.1287], ["C", 0.8333, 0.5, 0.1287], ["C", 0.0, 0.8333, 0.1287], ["C", 0.0, 0.3333, 0.1287], ["Si", 0.1667, 0.6667, 0.1716], ["Si", 0.3333, 0.0, 0.1716], ["Si", 0.1667, 0.1667, 0.1716], ["Si", 0.3333, 0.5, 0.1716], ["Si", 0.5, 0.8333, 0.1716], ["Si", 0.5, 0.3333, 0.1716], ["Si", 0.6667, 0.6667, 0.1716], ["Si", 0.8333, 0.0, 0.1716], ["Si", 0.6667, 0.1667, 0.1716], ["Si", 0.8333, 0.5, 0.1716], ["Si", 0.0, 0.8333, 0.1716], ["Si", 0.0, 0.3333, 0.1716], ["C", 1.0, 0.5, 0.1858], ["C", 0.1667, 0.8333, 0.1858], ["C", 0.0, 0.0, 0.1858], ["C", 0.1667, 0.3333, 0.1858], ["C", 0.3333, 0.6667, 0.1858], ["C", 0.3333, 0.1667, 0.1858], ["C", 0.5, 0.5, 0.1858], ["C", 0.6667, 0.8333, 0.1858], ["C", 0.5, 1.0, 0.1858], ["C", 0.6667, 0.3333, 0.1858], ["C", 0.8333, 0.6667, 0.1858], ["C", 0.8333, 0.1667, 0.1858], ["Si", 1.0, 0.5, 0.2288], ["Si", 0.1667, 0.8333, 0.2288], ["Si", 0.0, 0.0, 0.2288], ["Si", 0.1667, 0.3333, 0.2288], ["Si", 0.3333, 0.6667, 0.2288], ["Si", 0.3333, 0.1667, 0.2288], ["Si", 0.5, 0.5, 0.2288], ["Si", 0.6667, 0.8333, 0.2288], ["Si", 0.5, 1.0, 0.2288], ["Si", 0.6667, 0.3333, 0.2288], ["Si", 0.8333, 0.6667, 0.2288], ["Si", 0.8333, 0.1667, 0.2288], ["C", 0.1667, 0.6667, 0.2432], ["C", 0.3333, 0.0, 0.2432], ["C", 0.1667, 0.1667, 0.2432], ["C", 0.3333, 0.5, 0.2432], ["C", 0.5, 0.8333, 0.2432], ["C", 0.5, 0.3333, 0.2432], ["C", 0.6667, 0.6667, 0.2432], ["C", 0.8333, 0.0, 0.2432], ["C", 0.6667, 0.1667, 0.2432], ["C", 0.8333, 0.5, 0.2432], ["C", 0.0, 0.8333, 0.2432], ["C", 0.0, 0.3333, 0.2432], ["H", 0.1667, 0.6667, 0.2675], ["H", 0.3333, 0.0, 0.2675], ["H", 0.1667, 0.1667, 0.2675], ["H", 0.3333, 0.5, 0.2675], ["H", 0.5, 0.8333, 0.2675], ["H", 0.5, 0.3333, 0.2675], ["H", 0.6667, 0.6667, 0.2675], ["H", 0.8333, 0.0, 0.2675], ["H", 0.6667, 0.1667, 0.2675], ["H", 0.8333, 0.5, 0.2675], ["H", 0.0, 0.8333, 0.2675], ["H", 0.0, 0.3333, 0.2675], ["O", 0.3054, 0.7612, 0.7713], ["Hf", 0.0554, 0.8108, 0.9347], ["O", 0.5141, 0.1832, 0.8491], ["Hf", 0.5879, 0.3626, 0.8776], ["O", 0.7548, 0.6414, 0.7805], ["O", 0.4943, 0.4824, 0.9614], ["O", 0.9095, 0.0131, 0.7148], ["Hf", 0.5246, 0.2855, 0.7563], ["O", 0.7659, 0.4463, 0.8489], ["O", 0.5069, 0.4416, 0.7349], ["Sm", 0.2731, 0.9827, 0.6934], ["O", 0.5446, 0.0325, 0.782], ["O", 0.427, 0.3846, 0.8537], ["O", 0.6596, 0.8196, 0.9617], ["O", 0.9045, 0.7951, 0.905], ["O", 0.8791, 0.1866, 0.7773], ["O", 0.7581, 0.3602, 0.9033], ["Hf", 0.4423, 0.5821, 0.8717], ["O", 0.4852, 0.4884, 0.6609], ["Hf", 0.4825, 0.809, 0.6867], ["Hf", 0.0689, 0.6397, 0.6926], ["Hf", 0.4974, 0.8211, 0.8029], ["O", 0.8451, 0.6829, 0.6596], ["O", 0.1793, 0.1902, 0.8936], ["O", 0.6566, 0.346, 0.6589], ["Sm", 0.7282, 0.2356, 0.8197], ["O", 0.6188, 0.7926, 0.894], ["Sm", 0.1382, 0.5606, 0.816], ["Hf", 0.8591, 0.6185, 0.8201], ["O", 0.0607, 0.9497, 0.7645], ["Hf", 0.0085, 0.194, 0.6903], ["Hf", 0.0938, 0.2747, 0.8625], ["O", 0.8424, 0.17, 0.6599], ["O", 0.5935, 0.9838, 0.7139], ["O", 0.0506, 0.6078, 0.9192], ["Hf", 0.7318, 0.8792, 0.856], ["Hf", 0.7021, 0.0538, 0.7531], ["O", 0.3505, 0.477, 0.9119], ["O", 0.6192, 0.5571, 0.8866], ["O", 0.8056, 0.1805, 0.96], ["O", 0.8867, 0.4469, 0.7933], ["O", 0.6688, 0.8313, 0.6622], ["O", 0.6484, 0.9835, 0.8327], ["O", 0.4219, 0.6076, 0.7794], ["O", 0.4803, 0.2609, 0.9149], ["O", 0.6682, 0.3489, 0.9656], ["Hf", 0.3853, 0.3382, 0.6924], ["O", 0.9917, 0.4995, 0.6592], ["O", 0.1602, 0.8123, 0.6581], ["O", 0.2863, 0.7787, 0.7091], ["O", 0.8639, 0.6658, 0.9633], ["O", 0.0355, 0.8222, 0.7078], ["Hf", 0.5974, 0.6473, 0.7554], ["O", 0.5092, 0.0242, 0.9639], ["O", 0.0323, 0.7181, 0.7904], ["O", 0.9276, 0.5673, 0.7306], ["O", 0.3262, 0.1662, 0.7758], ["Sm", 0.0571, 0.9492, 0.8693], ["O", 0.3215, 0.1653, 0.9645], ["O", 0.1979, 0.2556, 0.7167], ["Hf", 0.3131, 0.2838, 0.9311], ["O", 0.2484, 0.0155, 0.8354], ["Sm", 0.6808, 0.2074, 0.6907], ["O", 0.2467, 0.4875, 0.85], ["O", 0.1325, 0.4398, 0.7704], ["O", 0.3304, 0.8024, 0.8275], ["O", 0.8847, 0.2401, 0.7181], ["Sm", 0.5029, 0.8488, 0.9326], ["Sm", 0.3803, 0.9445, 0.87], ["O", 0.6594, 0.8598, 0.7689], ["O", 0.3335, 0.6984, 0.8972], ["O", 0.5719, 0.3427, 0.7994], ["O", 0.4689, 0.667, 0.719], ["Hf", 0.2862, 0.6123, 0.7437], ["O", 0.549, 0.7103, 0.8347], ["O", 0.3261, 0.1717, 0.66], ["O", 0.1935, 0.8262, 0.9665], ["O", 0.0528, 0.3788, 0.8989], ["O", 0.4888, 0.9929, 0.6613], ["O", 0.1776, 0.3459, 0.9597], ["O", 0.2036, 0.9179, 0.902], ["Hf", 0.201, 0.5354, 0.9262], ["O", 0.851, 0.7895, 0.8387], ["O", 0.3325, 0.669, 0.6584], ["O", 0.027, 0.6475, 0.8499], ["Hf", 0.9447, 0.4792, 0.8811], ["O", 0.451, 0.1973, 0.712], ["Sm", 0.2466, 0.9225, 0.7897], ["Hf", 0.933, 0.7453, 0.7517], ["Hf", 0.8578, 0.8386, 0.6876], ["O", 0.0199, 0.9655, 0.9607], ["O", 0.5672, 0.0434, 0.9039], ["Hf", 0.9364, 0.3953, 0.7517], ["O", 0.9539, 0.3463, 0.8456], ["O", 0.0008, 0.0135, 0.6598], ["O", 0.3197, 0.658, 0.9628], ["O", 0.1123, 0.501, 0.716], ["O", 0.9211, 0.0641, 0.8625], ["O", 0.169, 0.2216, 0.8206], ["O", 0.7618, 0.7254, 0.7247], ["Hf", 0.6516, 0.2036, 0.9358], ["Hf", 0.3725, 0.2323, 0.8231], ["O", 0.6975, 0.2644, 0.7455], ["Sm", 0.6926, 0.6617, 0.9316], ["Sm", 0.098, 0.1752, 0.7699], ["O", 0.1734, 0.3257, 0.6602]]}, "definitions": "The barrier for holes is the channel's valence edge less the insulator's, and that for electrons is the insulator's conduction edge less the channel's. By our own rule, the glass's valence edge passes over one filled level for every 20 anions, which in oxides usually puts it 0.2 to 0.7 eV under the highest, and with nitrogen can put it further. Its conduction edge passes over up to as many empty levels that are spread over fewer than ten atoms.", "run_times": ["r²SCAN and HSE06 on the channel's crystal in our DFT code (8 atoms): 8 s on 16 vCPUs (Intel Xeon).", "melt, quench and vibrations of the glass with PET-MAD, 6 runs (97 atoms): 1,700 to 1,896 s each on 4 vCPUs (AMD EPYC).", "r²SCAN relaxation of the glass in our DFT code, 6 runs (97 atoms): 146 to 876 s each on 16 vCPUs (AMD EPYC, Intel Xeon).", "levels of the glass in our DFT code, once with HSE06 and twice with dielectric-dependent PBE0, 6 runs (97 atoms): 410 to 712 s each on 16 vCPUs (AMD EPYC, Intel Xeon).", "melt and quench of the insulator on the channel with PET-MAD, 10 runs (274 atoms): 766 to 1,724 s each on 16 vCPUs (AMD EPYC, Intel Xeon).", "r²SCAN relaxation of the stack in our DFT code, 10 runs (370 atoms): 280 to 985 s each on 16 vCPUs (Intel Xeon)."]}